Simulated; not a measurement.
{"formula": "AlI2Cl", "space_group": "Cm", "property": "electric field gradients and quadrupole couplings", "method": {"name": "r²SCAN+rVV10", "program": "dft", "known_error": "In our tests on 74 crystals, 83 quadrupole couplings of various elements lay typically 10% from the measured ones, and within 25% four times in five, though small ones can be far off."}, "notes": ["The gradients are for atoms at rest. Vzz is the tensor's principal value of largest size. A coupling is the size of eQVzz/h, for the isotope's tabulated quadrupole moment Q (Stone, IAEA, INDC(NDS)-0833, 2021). A site's number counts its element's sites in the structure's order.", "Spin–orbit coupling is left out, which can move the gradients at and beside I. In our tests it moved some heavy elements' by next to nothing, and Bi's in Bi₂Se₃ by over half.", "The remaining notes are on the crystal's structure and ground state.", "The gap of a halide in r²SCAN+rVV10 is typically 25 to 35% too narrow, by our tests."], "values": {"sites": {"Al": {"Vzz_1e21_V_per_m2": -3.28, "asymmetry": 0.55, "isotope": "27Al", "quadrupole_coupling_size_MHz": 11.6, "highest_NQR_line_MHz": 3.31}, "I1": {"Vzz_1e21_V_per_m2": 53.3, "asymmetry": 0.08, "isotope": "127I", "quadrupole_coupling_size_MHz": 886, "highest_NQR_line_MHz": 266}, "I2": {"Vzz_1e21_V_per_m2": -48.0, "asymmetry": 0.55, "isotope": "127I", "quadrupole_coupling_size_MHz": 799, "highest_NQR_line_MHz": 228}, "Cl": {"Vzz_1e21_V_per_m2": 12.9, "asymmetry": 0.02, "Vzz_axis": "towards a neighbouring Al", "isotope": "35Cl", "quadrupole_coupling_size_MHz": 25.6, "highest_NQR_line_MHz": 12.8}}}, "structure": {"cell": {"a": 13.761, "b": 4.05, "c": 5.896, "beta": 116.76}, "sites": [["Al", "2a", 0, 0, 0], ["I", "2a", 0.1726, 0, 0.967], ["I", "2a", 0.5007, 0, 0.2931], ["Cl", "2a", 0.853, 0, 0.6642]], "relaxed_in": "r²SCAN+rVV10", "starting_structure": "a calculated one from the Alexandria database"}, "ground_state": {"method": "r²SCAN+rVV10", "program": "dft", "energy_above_hull_meV_per_atom": 55, "magnetic_order": "none"}, "notes_on_the_results": {"notes": ["By Löwdin's projections, Cl's p orbital along the axis of Vzz holds 1.68 electrons, and the two across it 1.89 each on average. These counts move charge from anions to cations, so they compare only between sites with like neighbours, and to about 0.03 electron. In our tests such counts followed large changes of a gradient, but not always those of about 10%."]}, "run_times": {"this_property": ["r²SCAN+rVV10 single point with electric field gradients (4 atoms, 243 k-points): 13 s on 4 vCPUs (Intel Xeon).", "r²SCAN+rVV10 single point (4 atoms, 243 k-points): 38 s on 4 vCPUs (Intel Xeon).", "Together these used 3.4 vCPU-minutes."]}}